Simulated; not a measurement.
{"formula": "CHN5O2", "space_group": "P2_1", "property": "relaxed structure and formation energy", "method": {"name": "r²SCAN+rVV10", "program": "dft", "known_error": "On molecular and organic crystals with hydrogen in our tests, none with a Hubbard U, it put 14 formation energies 0.1 eV per atom below their measured enthalpies, and made volumes 5% too small, on average. Its competing phases and elements may have used any of our builds. Put on one zero, their energies agreed within 0.13 meV per atom in nine of ten, but about one magnetic run in fifty ended in another state."}, "notes": ["The hull is built from a list of measured and predicted phases of these elements, in the same method. Most of those were relaxed by a learned potential and then loosely by DFT, which in a few left the potential's cell as it was.", "The cohesive energy is relative to free atoms, and not to free molecules.", "An organic compound can lie far above the hull and still keep, since its bonds change only over high barriers.", "The groups are judged by their atoms' distances, and leave out bonds to metals.", "A label such as C1 counts that element's sites, in the structure's order.", "The formation energy is relative to graphite, H₂ molecules, O₂ molecules and N₂ molecules.", "Our list of phases has no other structure of this formula, so none was compared.", "In a crystal of molecules, the gap in r²SCAN+rVV10 was typically 35 to 45% narrower than by G₀W₀ in our tests."], "structure": {"cell": {"a": 5.216, "b": 9.343, "c": 8.181, "beta": 106.14}, "sites": [["C", "2a", 0.1825, 0, 0.3515], ["C", "2a", 0.2935, 0.8146, 0.9143], ["H", "2a", 0.1659, 0.518, 0.2117], ["H", "2a", 0.4867, 0.271, 0.4945], ["O", "2a", 0.0324, 0.2871, 0.6849], ["O", "2a", 0.2413, 0.4726, 0.8195], ["O", "2a", 0.3552, 0.1617, 0.0166], ["O", "2a", 0.3849, 0.6735, 0.1498], ["N", "2a", -0.0036, 0.9523, 0.8087], ["N", "2a", 0.0477, 0.4132, 0.7246], ["N", "2a", 0.0801, 0.8725, 0.9445], ["N", "2a", 0.1453, 0.9465, 0.7018], ["N", "2a", 0.1747, 0.141, 0.3605], ["N", "2a", 0.3391, 0.8575, 0.7689], ["N", "2a", 0.4188, 0.944, 0.434], ["N", "2a", 0.4181, 0.1677, 0.4538], ["N", "2a", 0.431, 0.5534, 0.5007], ["N", "2a", 0.4545, 0.709, 0.0242]], "relaxed_in": "r²SCAN+rVV10", "before_relaxation": {"source": "a measured one from the Crystallography Open Database", "space_group": "P2_1", "cell": {"a": 5.336, "b": 9.48, "c": 8.319, "beta": 106.99}, "sites": [["C", "2a", 0.1879, 0, 0.3556], ["C", "2a", 0.2869, 0.8155, 0.9121], ["H", "2a", 0.123, 0.5114, 0.208], ["H", "2a", 0.495, 0.2594, 0.491], ["O", "2a", 0.0194, 0.2887, 0.6821], ["O", "2a", 0.2317, 0.4709, 0.8141], ["O", "2a", 0.3661, 0.1643, 0.0186], ["O", "2a", 0.3796, 0.6731, 0.1435], ["N", "2a", 0.0019, 0.9536, 0.8097], ["N", "2a", 0.0376, 0.4135, 0.7197], ["N", "2a", 0.085, 0.874, 0.9451], ["N", "2a", 0.1417, 0.946, 0.7023], ["N", "2a", 0.1792, 0.1391, 0.3586], ["N", "2a", 0.331, 0.8555, 0.7687], ["N", "2a", 0.419, 0.9448, 0.4394], ["N", "2a", 0.4216, 0.1669, 0.4515], ["N", "2a", 0.4301, 0.5546, 0.4983], ["N", "2a", 0.4472, 0.7097, 0.0209]]}}, "values": {"formation_energy_eV_per_atom": 0.114, "energy_above_hull_meV_per_atom": 677, "cohesive_energy_eV_per_atom": 4.3, "band_gap_eV": 3.48, "gap_is_direct": false, "least_direct_gap_eV": 3.49, "density_g_per_cm3": 2.0, "volume_Å3_per_atom": 10.64, "magnetic_order": "none", "covalent_groups_of_non_metals_per_formula_unit": {"CHN5O2": 1}, "dimensions_of_bonding": 0, "is_polar": true, "nearest_neighbours_Å": {"H–N": 1.02, "O–N": 1.21, "N–N": 1.31, "C–N": 1.32}, "neighbours": {"C1 and C2": "3 N at 1.32 to 1.44 Å", "H1": "1 N at 1.02 Å, facing 1 O at 2.00 Å (N–H···O 154°)", "H2": "1 N at 1.05 Å, facing 1 N at 1.74 Å (N–H···N 176°)", "O1, O2, O3 and O4": "1 N at 1.21 to 1.23 Å", "N1 and N8": "1 H at 1.02 to 1.05 Å and 2 N at 1.31 to 1.32 Å (N–N–N 115°)", "N2 and N10": "2 O at 1.21 to 1.23 Å (126° apart) and 1 C at 1.44 Å", "N3, N5, N6 and N7": "1 N at 1.31 Å and 1 C at 1.32 to 1.34 Å (N–N–C 100 to 105°)", "N4 and N9": "2 N at 1.31 to 1.32 Å (106° apart)"}, "lowest_mixture_of_other_formulas": [{"formula": "N2", "space_group": "P4_2/mnm", "share_of_atoms": 0.518, "formation_energy_eV_per_atom": -0.047, "structure_is_from": "the Materials Project"}, {"formula": "CO2", "space_group": "Pa-3", "share_of_atoms": 0.222, "formation_energy_eV_per_atom": -1.384, "structure_is_from": "the Materials Project"}, {"formula": "NH4HCO3", "space_group": "Pccn", "share_of_atoms": 0.185, "formation_energy_eV_per_atom": -0.965, "structure_is_from": "the Materials Project"}, {"formula": "C3H3O3N3", "space_group": "C2/c", "share_of_atoms": 0.074, "formation_energy_eV_per_atom": -0.711, "structure_is_from": "the Materials Project"}], "energy_above_that_mixture_meV_per_atom": 677}, "measured": ["Measured at 123 K: a = 5.336 Å, b = 9.480 Å, c = 8.319 Å and β = 106.99° (New Journal of Chemistry, 2009; COD 7051604). The relaxed volume is 4.8% smaller. In the measured cell, the relaxed fractional coordinates put every atom but H within 0.07 Å of its measured place, and every H within 0.24 Å. A measured place of H is often rough, above all where it was found with X-rays, which hardly see H and put it too near the atom that it is bonded to.", "Measured: volume 11.18 Å³/atom (123 K, diffraction)."], "notes_on_the_results": {"notes": ["DFT reaches this structure both by itself and after a learned potential has taken the relaxation's first steps. No distortion of lower symmetry was looked for, except any that an order of spins or orbitals brings, so the crystal may be unstable against one.", "The strongest bonds, judged by their lengths, form separate CHO₂N₅ groups, and the shortest contact between those is H–N at 1.74 Å. Between atoms other than H it is O–O at 2.79 Å.", "The relaxed crystal is itself among the listed phases, and the Materials Project or the COD lists a sample in its space group.", "No moments survive from a start with parallel spins.", "The band gap is indirect, from a point near k = (0.27, 0.04, 0.19) to the zone-boundary point k = (0.5, 0, 0). At their nearest, the two edges' k-points lie 0.29 Å⁻¹ apart. The least direct gap lies at the zone-boundary point k = (0.5, 0, 0). Here k is in the reciprocal axes of the conventional cell."]}, "run_times": {"relaxation_and_ground_state": ["The learned potential PET-MAD, first guess at the structure, which DFT may not use (36 atoms): 19 s on 4 vCPUs (Intel Xeon).", "r²SCAN+rVV10 single point, 2 runs (36 atoms, 24 k-points, spin-polarised): 9 to 15 s each on 16 vCPUs (AMD EPYC).", "r²SCAN+rVV10 relaxation, 5 runs (36 atoms): from 8 s (36 k-points, 2 steps) to 29 s (24 k-points, 15 steps) on 16 vCPUs (AMD EPYC), summing to 86 s.", "r²SCAN+rVV10 single point with band energies, 2 runs (36 atoms, 36 k-points): 15 s (bands at 38 k-points) and 23 s (bands at 69 k-points) on 16 vCPUs (AMD EPYC).", "Together these used 41 vCPU-minutes."]}}